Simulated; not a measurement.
{"formula": "W2MoTe2Se4", "space_group": "P3m1", "property": "Bader charges", "method": {"name": "r²SCAN+rVV10, with Bader's analysis of the density", "program": "our DFT code", "known_error": "In our tests on over 100 crystals, our DFT code's and VASP's mean charges of an element differed by 0.01 e in the median, and by about 0.3 e at most, in perchlorates, where our DFT code's match a calculation with all the electrons."}, "notes": ["Sites are numbered by element in the order of the structure's list, and are given only where an element's atoms differ by 0.05 e or more.", "A Bader charge is not an oxidation state: in a salt it's usually smaller, and in an alloy it also counts how the atoms share the space.", "Our own script averages the atoms' charges, and gives any maximum of the density on a bond between two like atoms of a non-metal or metalloid to those atoms.", "The values leave out spin–orbit coupling.", "The remaining notes are on the crystal's structure and ground state.", "The ground state's two gaps alone don't show whether spin–orbit coupling has inverted the bands.", "Without spin–orbit coupling, a narrow gap in r²SCAN+rVV10 of a compound of Sb, Te, Hg or Tl can be too wide as well as too narrow.", "With spin–orbit coupling a gap in r²SCAN+rVV10 is usually too narrow, unless the bands are inverted, so it needn't be nearer the real one than the gap without."], "caution": "The crystal's structure or ground state is in some doubt; see the notes after the results.", "values": {"mean_charges_e": {"W": 0.93, "Mo": 1.09, "Te": -0.33, "Se": -0.58}, "charges_of_unlike_sites_e": {"W1": 0.68, "W2": 1.19, "Se1": -0.61, "Se2": -0.6, "Se3": -0.54, "Se4": -0.55}, "mean_basin_volumes_Å3": {"W": 15.3, "Mo": 14.2, "Te": 29.6, "Se": 25.5}}, "structure": {"cell": {"a": 3.376, "c": 20.891}, "sites": [["W", "1a", 0, 0, 0], ["W", "1b", "1/3", "2/3", 0.3297], ["Mo", "1a", 0, 0, 0.6406], ["Te", "1b", "1/3", "2/3", 0.0893], ["Te", "1b", "1/3", "2/3", 0.9107], ["Se", "1a", 0, 0, 0.2512], ["Se", "1a", 0, 0, 0.4081], ["Se", "1b", "1/3", "2/3", 0.5623], ["Se", "1b", "1/3", "2/3", 0.7188]], "relaxed_in": "r²SCAN+rVV10", "starting_structure": "a calculated one from the Alexandria database"}, "ground_state": {"method": "r²SCAN+rVV10", "program": "our DFT code", "energy_above_hull_meV_per_atom": 66, "magnetic_order": "none"}, "notes_on_the_results": {"notes": ["The remaining notes are on the crystal's structure and ground state.", "Another structure of this formula, one from the Materials Project in space group P-6m2, lies 26 meV per atom below the crystal."]}, "run_times": {"this_property": ["Our DFT code, r²SCAN+rVV10 single point with Bader charges (9 atoms, 242 k-points): 40 s on 4 vCPUs (AMD EPYC)."]}}